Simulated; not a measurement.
{"formula": "La2VN2", "space_group": "C2/m", "property": "relaxed structure and formation energy", "method": {"name": "r²SCAN", "program": "dft", "known_error": "On magnetic metals in our tests, it missed measured formation enthalpies by 0.08 eV per atom and volumes by 2% on average. Its competing phases and elements may have used any of our builds. Put on one zero, their energies agreed within 0.13 meV per atom in nine of ten, but about one magnetic run in fifty ended in another state."}, "notes": ["A learned potential took the relaxation's first steps, and DFT finished it. No distortion of lower symmetry was looked for, except any that an order of spins or orbitals brings, so the crystal may be unstable against one.", "The hull is built from a list of measured and predicted phases of these elements, in the same method. Most of those were relaxed by a learned potential and then loosely by DFT, which in a few left the potential's cell as it was.", "In our tests the cohesive energies of 22 transition metals missed by 0.4 eV per atom on average, and a compound carries its elements' errors in proportion.", "The states at the Fermi level are averaged over about 0.1 eV.", "A label such as La1 counts that element's sites, in the structure's order.", "The formation energy is relative to double hcp La, bcc V and N₂ molecules.", "Our list of phases has no other structure of this formula, so none was compared."], "caution": "Some of these results are doubtful; see the notes after them.", "values": {"formation_energy_eV_per_atom": -1.208, "energy_above_hull_meV_per_atom": 55, "cohesive_energy_eV_per_atom": 5.63, "band_gap_eV": 0.0, "states_at_fermi_level_per_eV_per_atom": 0.56, "unenhanced_sommerfeld_coefficient_mJ_per_K2_per_mol_of_atoms": 1.32, "density_g_per_cm3": 6.71, "volume_Å3_per_atom": 17.66, "magnetic_order": "antiferromagnetic", "kind_of_order_is_decided_in_this_method": false, "net_moment_μB_per_formula_unit": 0.0, "dimensions_of_bonding": 3, "is_polar": false, "nearest_neighbours_Å": {"V–N": 1.87, "La–N": 2.51}, "neighbours": {"La1": "4 N (1 at 2.51, 1 at 2.63 and 2 at 2.74 Å), 8 La at 3.32 to 3.80 Å and 5 V (2 at 3.33, 1 at 3.42 and 2 at 3.54 Å)", "La2": "5 N (1 at 2.53, 1 at 2.68 and 3 at 2.71 Å), 4 V (1 at 3.14, 2 at 3.30 and 1 at 3.63 Å) and 7 La at 3.53 to 3.80 Å", "V": "3 N (1 at 1.87, 1 at 1.89 and 1 at 1.97 Å), 1 V at 2.63 Å and 9 La at 3.14 to 3.63 Å", "N1": "1 V at 1.87 Å and 5 La at 2.51 to 2.71 Å", "N2": "2 V at 1.89 and 1.97 Å (86° apart) and 4 La (1 at 2.53, 1 at 2.71 and 2 at 2.74 Å)"}, "lowest_mixture_of_other_formulas": [{"formula": "La4N3", "space_group": "R-3m", "share_of_atoms": 0.7, "formation_energy_eV_per_atom": -1.336, "structure_is_from": "OQMD"}, {"formula": "V2N", "space_group": "P-31m", "share_of_atoms": 0.3, "formation_energy_eV_per_atom": -1.094, "structure_is_from": "the Materials Project"}], "energy_above_that_mixture_meV_per_atom": 55}, "structure": {"cell": {"a": 11.24, "b": 5.416, "c": 6.717, "beta": 120.24}, "sites": [["La", "4i", 0.0395, 0, 0.2928], ["La", "4i", 0.3191, 0, 0.8707], ["V", "4i", 0.3647, 0, 0.3726], ["N", "4i", 0.1879, 0, 0.1112], ["N", "4i", 0.4963, 0, 0.7075]], "relaxed_in": "r²SCAN", "before_relaxation": {"source": "a calculated one from the Alexandria database", "space_group": "C2/m", "cell": {"a": 11.279, "b": 5.396, "c": 6.749, "beta": 120.13}, "sites": [["La", "4i", 0.0379, 0, 0.2888], ["La", "4i", 0.3192, 0, 0.8747], ["V", "4i", 0.365, 0, 0.3734], ["N", "4i", 0.187, 0, 0.1113], ["N", "4i", 0.4945, 0, 0.7076]]}}, "notes_on_the_results": {"notes": ["Through its 4 N, La1 shares edges with 5 La, and corners with 4 La (La–N–La 86 to 173°) and 6 V. Through its 5 N, La2 shares edges with 7 La and 1 V, and corners with 4 La (La–N–La 86 to 173°) and 5 V. Through its 3 N, V shares edges with 1 La and 1 V, and corners with 11 La.", "The magnetic order is undecided, since the lowest states are too close to rank with confidence. DFT often gives a metal weak moments that the real one lacks, so this one's may not be real."]}, "run_times": {"relaxation_and_ground_state": ["The learned potential PET-OMat, first guess at the structure, which DFT may not use (10 atoms): 11 s on 4 vCPUs (AMD EPYC).", "r²SCAN single point, 2 runs (10 atoms): 14 s (192 k-points, light settings) and 19 s (60 k-points, spin-polarised) on 4 vCPUs (AMD EPYC).", "r²SCAN single point, 18 runs (spin-polarised): from 7 s (10 atoms, 192 k-points, light settings) to 41 s (20 atoms, 288 k-points) on 16 vCPUs, summing to 5.7 min.", "r²SCAN relaxation (10 atoms, 240 k-points, spin-polarised, 8 steps): 30 s on 16 vCPUs (AMD EPYC).", "r²SCAN single point with band energies (20 atoms, 288 k-points, bands at 218 k-points, spin-polarised): 95 s on 16 vCPUs (AMD EPYC).", "Together these used 2.1 vCPU-hours."]}}